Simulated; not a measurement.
{"formula": "Y3NiSi3", "space_group": "Imm2", "property": "Bader charges", "method": {"name": "r²SCAN, with Bader's analysis of the density", "program": "our DFT code", "known_error": "In our tests on over 100 crystals, our DFT code's and VASP's mean charges of an element differed by 0.01 e in the median, and by about 0.3 e at most, in perchlorates, where our DFT code's match a calculation with all the electrons."}, "notes": ["Sites are numbered by element in the order of the structure's list, and are given only where an element's atoms differ by 0.05 e or more.", "A Bader charge is not an oxidation state: in a salt it's usually smaller, and in an alloy it also counts how the atoms share the space.", "Our own script averages the atoms' charges, and gives any maximum of the density on a bond between two like atoms of a non-metal or metalloid to those atoms.", "Electrons between the atoms, as in an electride, count as an atom's unless the density has a maximum there."], "caution": "The crystal's structure or ground state is in some doubt; see the notes after the results.", "values": {"mean_charges_e": {"Y": 1.6, "Ni": -1.09, "Si": -1.24}, "charges_of_unlike_sites_e": {"Y1": 1.58, "Y2": 1.52, "Y3": 1.71, "Si1": -1.44, "Si2": -1.44, "Si3": -0.83}, "mean_basin_volumes_Å3": {"Y": 16.4, "Ni": 18.3, "Si": 25.0}}, "structure": {"cell": {"a": 3.928, "b": 4.15, "c": 17.479}, "sites": [["Y", "2a", 0, 0, 0], ["Y", "2a", 0, 0, 0.3665], ["Y", "2b", 0, 0.5, 0.6793], ["Ni", "2b", 0, 0.5, 0.1147], ["Si", "2a", 0, 0, 0.5452], ["Si", "2a", 0, 0, 0.8248], ["Si", "2b", 0, 0.5, 0.2405]], "relaxed_in": "r²SCAN", "starting_structure": "a calculated one from the Materials Project"}, "ground_state": {"method": "r²SCAN", "program": "our DFT code", "energy_above_hull_meV_per_atom": 52, "magnetic_order": "ferromagnetic", "kind_of_order_is_decided_in_this_method": false}, "notes_on_the_results": {"notes": ["The remaining notes are on the crystal's structure and ground state.", "The crystal lies 52 meV per atom above another structure of this formula, one from our own calculations in space group C2/m.", "The magnetic order is undecided, since the lowest states are too close to rank with confidence. DFT often gives a metal weak moments that the real one lacks, so this one's may not be real."]}, "run_times": {"this_property": ["Our DFT code, r²SCAN single point with Bader charges, 2 runs (7 atoms, 640 k-points, spin-polarised): 47 to 96 s each on 16 vCPUs (AMD EPYC)."]}}